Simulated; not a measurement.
{"formula": "ZnInPS", "space_group": "R3m", "property": "point defect", "of": {"defect": "C on P's site"}, "method": {"name": "HSE06 supercell at one k-point, with the atoms held where r²SCAN left them after a search in PBEsol, and corrected for its size", "program": "VASP 6.6.1, with our DFT code for the band gap and the permittivities, and pydefect 0.10.1 for the correction"}, "notes": ["Charges from +1 to −1 were calculated, in a supercell of 48 atoms whose images lie 10.6 Å apart. There, at one mean-value k-point, away from Γ, VASP relaxed nine defect structures with PBEsol, and then, with r²SCAN, the best at each charge that the defect held. A relaxation stops, often at its first step in the second functional, once it is predicted to gain under 4 meV more in the first or 8 meV in the second, and that gain is counted. One that runs out of steps may have up to 50 meV left. The size correction (after Kumagai and Oba) uses a static permittivity of 10.3 to 11.5 by axis.", "Only the nearest neighbours are listed, so longer bonds may be left out.", "The remaining notes are on the crystal's structure and ground state.", "The gap in r²SCAN is typically 20 to 30% too narrow, by our tests."], "caution": "Some of these results are doubtful; see the notes after them.", "structure": {"cell": {"a": 4.033, "c": 19.538}, "sites": [["Zn", "3a", 0, 0, 0], ["In", "3a", 0, 0, 0.4977], ["P", "3a", 0, 0, 0.1196], ["S", "3a", 0, 0, 0.6279]], "relaxed_in": "r²SCAN", "starting_structure": "a calculated one from the Alexandria database"}, "values": {"host_band_gap_eV": 1.69, "stable_charges": [0, -1], "transition_levels": [{"charges": "0/-1", "above_valence_band_eV": null, "below_conduction_band_eV": null}]}, "ground_state": {"method": "r²SCAN", "program": "our DFT code", "energy_above_hull_meV_per_atom": 67, "magnetic_order": "none"}, "notes_on_the_results": {"notes": ["VASP then ran HSE06 on two of the defect's structures and on the perfect cell, with the atoms held. Those are the states that were stable in r²SCAN or might become so, and the hybrid hasn't tested any other charge. The valence-band top is the perfect cell's highest level, moved by r²SCAN's step from its k-point to the true top, and the gap of 1.7 eV is HSE06's by our DFT code.", "A carrier is widely spread in the hybrid. In so small a cell its exchange with itself and the size correction then make its level too deep, so that isn't settled. In our tests such acceptors came out 0.15 to 0.35 eV deeper than measured.", "As the Fermi level rises through the gap, the defect's charge goes from 0 to −1. (0/−1) isn't settled, and came out 0.06 eV above the valence-band top and 1.63 eV below the conduction-band bottom. No positive state was found to be stable in the gap.", "Counting from the valence-band top, the study from r²SCAN's energies, in the same gap, has (0/−1) shallow, about 0.054 eV from the valence-band top by a hydrogen-like model.", "At a charge of −1, it has 1 Zn at 2.00 Å and 3 In at 2.17 Å, where P had 1 Zn at 2.34 Å and 3 In at 2.49 Å. At a charge of 0, with one unpaired electron and 44% of the atoms' spin on one C and four P, it has 1 Zn at 2.00 Å and 3 In at 2.17 to 2.20 Å, where P had 1 Zn at 2.34 Å and 3 In at 2.49 Å.", "At a charge of 0 a carrier has a wide orbital, which in so small a cell gains up to 0.12 eV too much by exchange with itself, so it may be bound that much less."], "on_the_method": {"known_error": "Only two deep acceptors' levels were checked, which were 0.06 and 0.13 eV deeper than measured."}}, "run_times": {"this_property": ["Our DFT code, r²SCAN single point (4 atoms, 108 k-points): 3 s on 4 vCPUs (AMD EPYC).", "Our DFT code, HSE06 single point (4 atoms, 196 k-points): 11 s on 16 vCPUs (AMD EPYC).", "Our DFT code, r²SCAN single point with band energies (4 atoms, 196 k-points, bands at 4 k-points): 3 s on 4 vCPUs (AMD EPYC).", "Our DFT code, r²SCAN DFPT Γ-point phonons, permittivity and Born charges with their ground state (4 atoms, 256 k-points, 864-point k-mesh for the density and further k-points of its own for the field's response): 21 s on 16 vCPUs (AMD EPYC).", "pydefect, finite-size charge corrections, 9 runs: 2 to 3 s each on 4 vCPUs (AMD EPYC), summing to 23 s.", "Its runs, timed or not, include those on the perfect crystal, and the semilocal search for the defect's structures."]}}